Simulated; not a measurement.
{"formula": "C5H6IN3O2", "space_group": "P2_12_12_1", "property": "electric field gradients and quadrupole couplings", "method": {"name": "r²SCAN+rVV10", "program": "dft", "known_error": "In our tests on 74 crystals, 83 quadrupole couplings of various elements lay typically 10% from the measured ones, and within 25% four times in five, though small ones can be far off."}, "notes": ["The gradients are for atoms at rest. Vzz is the tensor's principal value of largest size. A coupling is the size of eQVzz/h, for the isotope's tabulated quadrupole moment Q (Stone, IAEA, INDC(NDS)-0833, 2021). A site's number counts its element's sites in the structure's order.", "Spin–orbit coupling is left out, which can move the gradients at and beside I. In our tests it moved some heavy elements' by next to nothing, and Bi's in Bi₂Se₃ by over half.", "Our tests had no ²H, and no ¹⁴N in a molecule. Where water or a CH₃, NH₃ or NH₄ group turns, a measured coupling is an average, and can be far smaller.", "The remaining notes are on the crystal's structure and ground state.", "With spin–orbit coupling a gap in r²SCAN+rVV10 is usually too narrow, so it needn't be nearer the real one than the gap without."], "caution": "Some of these results are doubtful; see the notes after them.", "structure": {"cell": {"a": 6.681, "b": 8.924, "c": 13.584}, "sites": [["C", "4a", 0.0691, 0.0529, 0.3724], ["C", "4a", 0.097, 0.7904, 0.8184], ["C", "4a", 0.1129, 0.8473, 0.9126], ["C", "4a", 0.2181, 0.0726, 0.4406], ["C", "4a", 0.2487, 0.1864, 0.2481], ["H", "4a", -0.0081, 0.8281, 0.9641], ["H", "4a", 0.0258, 0.5895, 0.2697], ["H", "4a", 0.0694, 0.4949, 0.1117], ["H", "4a", 0.1303, 0.2001, 0.1108], ["H", "4a", 0.1353, 0.714, 0.6269], ["H", "4a", 0.2015, 0.0279, 0.514], ["O", "4a", 0.0672, 0.1229, 0.7804], ["O", "4a", 0.2227, 0.2082, 0.6522], ["N", "4a", 0.0755, 0.2022, 0.7064], ["N", "4a", 0.0878, 0.1077, 0.281], ["N", "4a", 0.2453, 0.2319, 0.1555], ["I", "4a", 0.2288, 0.5762, 0.4199]], "relaxed_in": "r²SCAN+rVV10", "starting_structure": "a measured one from the Crystallography Open Database"}, "values": {"sites": {"C1": {"Vzz_1e21_V_per_m2": -3.88, "asymmetry": 0.83}, "C2": {"Vzz_1e21_V_per_m2": 2.63, "asymmetry": 0.33}, "C3": {"Vzz_1e21_V_per_m2": 4.66, "asymmetry": 0.24}, "C4": {"Vzz_1e21_V_per_m2": 2.3, "asymmetry": 0.3}, "C5": {"Vzz_1e21_V_per_m2": 2.24, "asymmetry": 0.99}, "H1": {"Vzz_1e21_V_per_m2": 2.76, "asymmetry": 0.02, "isotope": "2H", "quadrupole_coupling_size_MHz": 0.191, "highest_NQR_line_MHz": 0.144}, "H2": {"Vzz_1e21_V_per_m2": 2.62, "asymmetry": 0.22, "isotope": "2H", "quadrupole_coupling_size_MHz": 0.181, "highest_NQR_line_MHz": 0.145}, "H3": {"Vzz_1e21_V_per_m2": 2.75, "asymmetry": 0.07, "isotope": "2H", "quadrupole_coupling_size_MHz": 0.19, "highest_NQR_line_MHz": 0.146}, "H4": {"Vzz_1e21_V_per_m2": 3.22, "asymmetry": 0.18, "isotope": "2H", "quadrupole_coupling_size_MHz": 0.222, "highest_NQR_line_MHz": 0.177}, "H5": {"Vzz_1e21_V_per_m2": 3.5, "asymmetry": 0.14, "isotope": "2H", "quadrupole_coupling_size_MHz": 0.242, "highest_NQR_line_MHz": 0.19}, "H6": {"Vzz_1e21_V_per_m2": 2.9, "asymmetry": 0.06, "isotope": "2H", "quadrupole_coupling_size_MHz": 0.2, "highest_NQR_line_MHz": 0.153}, "O1": {"Vzz_1e21_V_per_m2": -21.9, "asymmetry": 0.71, "isotope": "17O", "quadrupole_coupling_size_MHz": 13.6, "highest_NQR_line_MHz": 3.76}, "O2": {"Vzz_1e21_V_per_m2": -21.6, "asymmetry": 0.75, "isotope": "17O", "quadrupole_coupling_size_MHz": 13.4, "highest_NQR_line_MHz": 3.69}, "N1": {"Vzz_1e21_V_per_m2": -1.72, "asymmetry": 0.59, "isotope": "14N", "quadrupole_coupling_size_MHz": 0.851, "highest_NQR_line_MHz": 0.765}, "N2": {"Vzz_1e21_V_per_m2": -4.04, "asymmetry": 0.83, "isotope": "14N", "quadrupole_coupling_size_MHz": 2.0, "highest_NQR_line_MHz": 1.91}, "N3": {"Vzz_1e21_V_per_m2": -6.66, "asymmetry": 0.5, "isotope": "14N", "quadrupole_coupling_size_MHz": 3.29, "highest_NQR_line_MHz": 2.88}, "I": {"Vzz_1e21_V_per_m2": 7.7, "asymmetry": 0.94, "Vzz_axis": "towards a neighbouring H", "isotope": "127I", "quadrupole_coupling_size_MHz": 128, "highest_NQR_line_MHz": 34.2}}}, "ground_state": {"method": "r²SCAN+rVV10", "program": "dft", "energy_above_hull_meV_per_atom": 359, "magnetic_order": "none"}, "notes_on_the_results": {"notes": ["By Löwdin's projections, I's p orbital along the axis of Vzz holds 1.85 electrons, and the two across it 1.93 each on average. These counts move charge from anions to cations, so they compare only between sites with like neighbours, and to about 0.03 electron. In our tests an imbalance of under 0.2 electron followed the gradient poorly.", "Where the asymmetry is near 1, Vzz's sign and axis say little.", "The remaining notes are on the crystal's structure and ground state.", "The ground state's band edges weren't searched for again with spin–orbit coupling, so its gap with that may be too wide.", "In our tests on crystals of molecules, so narrow a gap in r²SCAN+rVV10 was typically 25 to 40% narrower than HSE06's, which may itself be too narrow."]}, "run_times": {"this_property": ["r²SCAN+rVV10 single point with electric field gradients (68 atoms, 48 k-points): 54 s on 16 vCPUs (Intel Xeon).", "r²SCAN+rVV10 single point (68 atoms, 48 k-points): 97 s on 16 vCPUs (Intel Xeon).", "Together these used 40 vCPU-minutes."]}}